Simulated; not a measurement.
{"series": "Core levels of the products of the adsorption of AlHMe2 on the close-packed faces of bare metals", "what_changes": "the metal", "about": "These values are gathered from the members' own records, and the series may have further members that aren't given here. A pair of members is compared in the methods that have both. The methods disagree on it if two put it in opposite orders, each by more than any stated margin, and it's otherwise too close to tell if one is within that margin. Signs are counted likewise. A percentage is null where the mean size is within the margin. Agreement between methods doesn't show that they're right.", "quantities": [{"quantity": "Al 2p3/2 binding energy from the Fermi level, in eV", "methods_and_checks": ["Plane-wave PAW DFT in VASP 6.6.1, as the difference of total energies with and without a core hole, corrected on a surface for the hole's periodic images. Each functional takes the same structure, which r²SCAN+rVV10 in our DFT code relaxed, mostly from a learned potential's proposal. Each element's binding energies are tied to one measured line, so the functionals' agreement on their size shows little, and it's their changes between members that test them. The runs have a frozen core, and on our test molecules r²SCAN's 2p shifts of Al, Si, P and S were on average 6 to 7% larger than all-electron PySCF's, by up to 0.6 eV, and some metals' were off by as large a share or more. A small shift whose initial- and final-state parts nearly cancel can be off by a larger one. A member with unlike atoms of an element gives the sort that its note names. Unless the quantity names an element, that atom can be of another element from one member to the next, as the one that binds comes first. Outside metals each face has its own zero, its vacuum level, so a change of binding energy between faces includes that of their potentials, and spectra wouldn't show it as it stands. Members can differ in their site and coverage, and their own records have the known errors."], "members": [{"member": "bare Co(0001)", "note": "2p3/2 of Al in CH3Al, bonded to C, and to 3 Co of the surface; its sort is unchecked against measurements", "r²SCAN": 72.5, "RPBE": 72.5, "PBEsol": 72.54}, {"member": "bare Mo(110)", "note": "2p3/2 of Al in CH3Al, bonded to C, and to 4 Mo of the surface; its sort is unchecked against measurements", "r²SCAN": 71.85, "RPBE": 71.96, "PBEsol": 72.02}, {"member": "bare Ru(0001)", "note": "2p3/2 of Al in CH4Al, bonded to H and C, and to 3 Ru of the surface; its sort is unchecked against measurements", "r²SCAN": 72.2, "RPBE": 72.27, "PBEsol": 72.28}, {"member": "bare Rh(111)", "note": "2p3/2 of Al in C2H6Al, bonded to 2 C, and to 3 Rh of the surface; its sort is unchecked against measurements", "r²SCAN": 72.4, "RPBE": 72.45, "PBEsol": 72.42}, {"member": "bare Ir(111)", "note": "2p3/2 of Al in CH3Al, bonded to C, and to 3 Ir of the surface; its sort is unchecked against measurements", "r²SCAN": 72.34, "RPBE": 72.41, "PBEsol": 72.4}], "agreement": {"margin": 0.1, "all methods": {"on_each_member's_sign": {"agree": 5, "disagree": 0}, "on_each_pair's_order": {"agree": 7, "disagree": 0, "too_close_to_tell": 3}}, "RPBE against r²SCAN": {"on_each_member's_sign": {"agree": 5, "disagree": 0}, "on_each_pair's_order": {"agree": 7, "disagree": 0, "too_close_to_tell": 3}, "mean_difference": 0.06, "mean_absolute_difference_as_percent_of_the_mean_size": 0.1, "mean_absolute_difference_in_changes_between_members_as_percent_of_their_mean_size": 16.0}, "PBEsol against r²SCAN": {"on_each_member's_sign": {"agree": 5, "disagree": 0}, "on_each_pair's_order": {"agree": 8, "disagree": 0, "too_close_to_tell": 2}, "mean_difference": 0.074, "mean_absolute_difference_as_percent_of_the_mean_size": 0.1, "mean_absolute_difference_in_changes_between_members_as_percent_of_their_mean_size": 22.7}}}, {"quantity": "shift from free AlHMe2's Al bonded to H and 2 C, in eV", "methods_and_checks": ["Plane-wave PAW DFT in VASP 6.6.1, as the difference of total energies with and without a core hole, corrected on a surface for the hole's periodic images. Each functional takes the same structure, which r²SCAN+rVV10 in our DFT code relaxed, mostly from a learned potential's proposal. Each element's binding energies are tied to one measured line, so the functionals' agreement on their size shows little, and it's their changes between members that test them. The runs have a frozen core, and on our test molecules r²SCAN's 2p shifts of Al, Si, P and S were on average 6 to 7% larger than all-electron PySCF's, by up to 0.6 eV, and some metals' were off by as large a share or more. A small shift whose initial- and final-state parts nearly cancel can be off by a larger one. A member with unlike atoms of an element gives the sort that its note names. Unless the quantity names an element, that atom can be of another element from one member to the next, as the one that binds comes first. Outside metals each face has its own zero, its vacuum level, so a change of binding energy between faces includes that of their potentials, and spectra wouldn't show it as it stands. Members can differ in their site and coverage, and their own records have the known errors."], "members": [{"member": "bare Co(0001)", "note": "2p3/2 of Al in CH3Al, bonded to C, and to 3 Co of the surface; counted from free AlHMe2's Al bonded to H and 2 C; its sort is unchecked against measurements", "r²SCAN": -2.29, "RPBE": -2.46, "PBEsol": -2.14}, {"member": "bare Mo(110)", "note": "2p3/2 of Al in CH3Al, bonded to C, and to 4 Mo of the surface; counted from free AlHMe2's Al bonded to H and 2 C; its sort is unchecked against measurements", "r²SCAN": -3.32, "RPBE": -3.34, "PBEsol": -3.02}, {"member": "bare Ru(0001)", "note": "2p3/2 of Al in CH4Al, bonded to H and C, and to 3 Ru of the surface; counted from free AlHMe2's Al bonded to H and 2 C; its sort is unchecked against measurements", "r²SCAN": -2.55, "RPBE": -2.61, "PBEsol": -2.32}, {"member": "bare Rh(111)", "note": "2p3/2 of Al in C2H6Al, bonded to 2 C, and to 3 Rh of the surface; counted from free AlHMe2's Al bonded to H and 2 C; its sort is unchecked against measurements", "r²SCAN": -2.27, "RPBE": -2.33, "PBEsol": -2.07}, {"member": "bare Ir(111)", "note": "2p3/2 of Al in CH3Al, bonded to C, and to 3 Ir of the surface; counted from free AlHMe2's Al bonded to H and 2 C; its sort is unchecked against measurements", "r²SCAN": -1.9, "RPBE": -1.99, "PBEsol": -1.74}], "agreement": {"margin": 0.1, "all methods": {"on_each_member's_sign": {"agree": 5, "disagree": 0}, "on_each_pair's_order": {"agree": 9, "disagree": 0, "too_close_to_tell": 1}}, "RPBE against r²SCAN": {"on_each_member's_sign": {"agree": 5, "disagree": 0}, "on_each_pair's_order": {"agree": 9, "disagree": 0, "too_close_to_tell": 1}, "mean_difference": -0.08, "mean_absolute_difference_as_percent_of_the_mean_size": 3.2, "mean_absolute_difference_in_changes_between_members_as_percent_of_their_mean_size": 10.6}, "PBEsol against r²SCAN": {"on_each_member's_sign": {"agree": 5, "disagree": 0}, "on_each_pair's_order": {"agree": 9, "disagree": 0, "too_close_to_tell": 1}, "mean_difference": 0.208, "mean_absolute_difference_as_percent_of_the_mean_size": 8.4, "mean_absolute_difference_in_changes_between_members_as_percent_of_their_mean_size": 11.9}}}, {"quantity": "C 1s binding energy from the Fermi level, in eV", "methods_and_checks": ["Plane-wave PAW DFT in VASP 6.6.1, as the difference of total energies with and without a core hole, corrected on a surface for the hole's periodic images. Each functional takes the same structure, which r²SCAN+rVV10 in our DFT code relaxed, mostly from a learned potential's proposal. Each element's binding energies are tied to one measured line, so the functionals' agreement on their size shows little, and it's their changes between members that test them. The runs have a frozen core, and on our test molecules r²SCAN's 2p shifts of Al, Si, P and S were on average 6 to 7% larger than all-electron PySCF's, by up to 0.6 eV, and some metals' were off by as large a share or more. A small shift whose initial- and final-state parts nearly cancel can be off by a larger one. A member with unlike atoms of an element gives the sort that its note names. Unless the quantity names an element, that atom can be of another element from one member to the next, as the one that binds comes first. Outside metals each face has its own zero, its vacuum level, so a change of binding energy between faces includes that of their potentials, and spectra wouldn't show it as it stands. Members can differ in their site and coverage, and their own records have the known errors."], "members": [{"member": "bare Co(0001)", "note": "1s of C in CH3, bonded to 3 H, and to 3 Co of the surface; its sort is unchecked against measurements", "r²SCAN": 283.79, "RPBE": 283.89, "PBEsol": 283.94}, {"member": "bare Mo(110)", "note": "1s of C in CH3, bonded to 3 H, and to 3 Mo of the surface; its sort is unchecked against measurements", "r²SCAN": 284.19, "RPBE": 284.25, "PBEsol": 284.3}, {"member": "bare Ru(0001)", "note": "1s of C in CH3, bonded to 3 H, and to 3 Ru of the surface; its sort is unchecked against measurements", "r²SCAN": 284.08, "RPBE": 284.16, "PBEsol": 284.22}, {"member": "bare Rh(111)", "note": "1s of C in C2H6Al, bonded to 3 H and Al, and to Rh of the surface; its sort is unchecked against measurements", "r²SCAN": 283.46, "RPBE": 283.51, "PBEsol": 283.51}, {"member": "bare Ir(111)", "note": "1s of C in CH3, bonded to 3 H, and to Ir of the surface; its sort is unchecked against measurements", "r²SCAN": 282.69, "RPBE": 282.8, "PBEsol": 282.83}], "agreement": {"margin": 0.1, "all methods": {"on_each_member's_sign": {"agree": 5, "disagree": 0}, "on_each_pair's_order": {"agree": 9, "disagree": 0, "too_close_to_tell": 1}}, "RPBE against r²SCAN": {"on_each_member's_sign": {"agree": 5, "disagree": 0}, "on_each_pair's_order": {"agree": 9, "disagree": 0, "too_close_to_tell": 1}, "mean_difference": 0.08, "mean_absolute_difference_as_percent_of_the_mean_size": 0.0, "mean_absolute_difference_in_changes_between_members_as_percent_of_their_mean_size": 4.4}, "PBEsol against r²SCAN": {"on_each_member's_sign": {"agree": 5, "disagree": 0}, "on_each_pair's_order": {"agree": 9, "disagree": 0, "too_close_to_tell": 1}, "mean_difference": 0.118, "mean_absolute_difference_as_percent_of_the_mean_size": 0.0, "mean_absolute_difference_in_changes_between_members_as_percent_of_their_mean_size": 6.4}}}, {"quantity": "shift from free AlHMe2's C bonded to 3 H and Al, in eV", "methods_and_checks": ["Plane-wave PAW DFT in VASP 6.6.1, as the difference of total energies with and without a core hole, corrected on a surface for the hole's periodic images. Each functional takes the same structure, which r²SCAN+rVV10 in our DFT code relaxed, mostly from a learned potential's proposal. Each element's binding energies are tied to one measured line, so the functionals' agreement on their size shows little, and it's their changes between members that test them. The runs have a frozen core, and on our test molecules r²SCAN's 2p shifts of Al, Si, P and S were on average 6 to 7% larger than all-electron PySCF's, by up to 0.6 eV, and some metals' were off by as large a share or more. A small shift whose initial- and final-state parts nearly cancel can be off by a larger one. A member with unlike atoms of an element gives the sort that its note names. Unless the quantity names an element, that atom can be of another element from one member to the next, as the one that binds comes first. Outside metals each face has its own zero, its vacuum level, so a change of binding energy between faces includes that of their potentials, and spectra wouldn't show it as it stands. Members can differ in their site and coverage, and their own records have the known errors."], "members": [{"member": "bare Co(0001)", "note": "1s of C in CH3, bonded to 3 H, and to 3 Co of the surface; counted from free AlHMe2's C bonded to 3 H and Al; its sort is unchecked against measurements", "r²SCAN": -0.85, "RPBE": -0.97, "PBEsol": -0.7}, {"member": "bare Mo(110)", "note": "1s of C in CH3, bonded to 3 H, and to 3 Mo of the surface; counted from free AlHMe2's C bonded to 3 H and Al; its sort is unchecked against measurements", "r²SCAN": -0.83, "RPBE": -0.95, "PBEsol": -0.71}, {"member": "bare Ru(0001)", "note": "1s of C in CH3, bonded to 3 H, and to 3 Ru of the surface; counted from free AlHMe2's C bonded to 3 H and Al; its sort is unchecked against measurements", "r²SCAN": -0.52, "RPBE": -0.62, "PBEsol": -0.36}, {"member": "bare Rh(111)", "note": "1s of C in C2H6Al, bonded to 3 H and Al, and to Rh of the surface; counted from free AlHMe2's C bonded to 3 H and Al; its sort is unchecked against measurements", "r²SCAN": -1.06, "RPBE": -1.17, "PBEsol": -0.95}, {"member": "bare Ir(111)", "note": "1s of C in CH3, bonded to 3 H, and to Ir of the surface; counted from free AlHMe2's C bonded to 3 H and Al; its sort is unchecked against measurements", "r²SCAN": -1.41, "RPBE": -1.49, "PBEsol": -1.28}], "agreement": {"margin": 0.1, "all methods": {"on_each_member's_sign": {"agree": 5, "disagree": 0}, "on_each_pair's_order": {"agree": 9, "disagree": 0, "too_close_to_tell": 1}}, "RPBE against r²SCAN": {"on_each_member's_sign": {"agree": 5, "disagree": 0}, "on_each_pair's_order": {"agree": 9, "disagree": 0, "too_close_to_tell": 1}, "mean_difference": -0.106, "mean_absolute_difference_as_percent_of_the_mean_size": 11.3, "mean_absolute_difference_in_changes_between_members_as_percent_of_their_mean_size": 5.0}, "PBEsol against r²SCAN": {"on_each_member's_sign": {"agree": 5, "disagree": 0}, "on_each_pair's_order": {"agree": 9, "disagree": 0, "too_close_to_tell": 1}, "mean_difference": 0.134, "mean_absolute_difference_as_percent_of_the_mean_size": 14.3, "mean_absolute_difference_in_changes_between_members_as_percent_of_their_mean_size": 6.5}}}, {"quantity": "shift from the substrate's own line, of a surface atom that the species has changed, in eV", "methods_and_checks": ["Plane-wave PAW DFT in VASP 6.6.1, as the difference of total energies with and without a core hole, corrected on a surface for the hole's periodic images. Each functional takes the same structure, which r²SCAN+rVV10 in our DFT code relaxed, mostly from a learned potential's proposal. Each element's binding energies are tied to one measured line, so the functionals' agreement on their size shows little, and it's their changes between members that test them. The runs have a frozen core, and on our test molecules r²SCAN's 2p shifts of Al, Si, P and S were on average 6 to 7% larger than all-electron PySCF's, by up to 0.6 eV, and some metals' were off by as large a share or more. A small shift whose initial- and final-state parts nearly cancel can be off by a larger one. A member with unlike atoms of an element gives the sort that its note names. Unless the quantity names an element, that atom can be of another element from one member to the next, as the one that binds comes first. Outside metals each face has its own zero, its vacuum level, so a change of binding energy between faces includes that of their potentials, and spectra wouldn't show it as it stands. Members can differ in their site and coverage, and their own records have the known errors."], "members": [{"member": "bare Co(0001)", "note": "2p3/2 of surface Co bonded to 9 Co, and to C of the species; its own record has a doubt; its sort is unchecked against measurements", "r²SCAN": -0.02, "RPBE": -0.11, "PBEsol": -0.12}, {"member": "bare Mo(110)", "note": "3d5/2 of surface Mo bonded to H and 10 Mo, and to C of the species; its sort is unchecked against measurements", "r²SCAN": -0.08, "RPBE": -0.1, "PBEsol": -0.1}, {"member": "bare Ru(0001)", "note": "3d5/2 of surface Ru bonded to 9 Ru, and to C of the species; its sort is unchecked against measurements", "r²SCAN": -0.22, "RPBE": -0.21, "PBEsol": -0.18}, {"member": "bare Rh(111)", "note": "3d5/2 of surface Rh bonded to 9 Rh, and to C and Al of the species; its sort is unchecked against measurements", "r²SCAN": 0.0, "RPBE": -0.05, "PBEsol": -0.09}, {"member": "bare Ir(111)", "note": "4f7/2 of surface Ir bonded to 9 Ir, and to C of the species; its sort is unchecked against measurements", "r²SCAN": -0.31, "RPBE": -0.3, "PBEsol": -0.3}], "agreement": {"margin": 0.1, "all methods": {"on_each_member's_sign": {"agree": 2, "disagree": 0, "too_close_to_tell": 3}, "on_each_pair's_order": {"agree": 3, "disagree": 0, "too_close_to_tell": 7}}, "RPBE against r²SCAN": {"on_each_member's_sign": {"agree": 2, "disagree": 0, "too_close_to_tell": 3}, "on_each_pair's_order": {"agree": 5, "disagree": 0, "too_close_to_tell": 5}, "mean_difference": -0.028, "mean_absolute_difference_as_percent_of_the_mean_size": 28.6, "mean_absolute_difference_in_changes_between_members_as_percent_of_their_mean_size": 31.7}, "PBEsol against r²SCAN": {"on_each_member's_sign": {"agree": 2, "disagree": 0, "too_close_to_tell": 3}, "on_each_pair's_order": {"agree": 3, "disagree": 0, "too_close_to_tell": 7}, "mean_difference": -0.032, "mean_absolute_difference_as_percent_of_the_mean_size": 41.3, "mean_absolute_difference_in_changes_between_members_as_percent_of_their_mean_size": 46.3}}}]}